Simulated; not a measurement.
{"formula": "Y3Ir2In3", "space_group": "P-62m", "property": "optical response and colour of a metal", "method": {"name": "r²SCAN", "program": "dft", "known_error": "In our tests on 21 metals, its reflectance near 633 nm missed the measured one by 4 percentage points in the median, but by 19 to 28 in copper, TiN and AuAl₂, and in an earlier test by 38 in VN."}, "notes": ["The spectrum is that of independent particles, without local fields or spin–orbit coupling. The free electrons' damping isn't calculated, but taken as 0.1 eV. The transitions between bands are smeared by 0.1 eV, and their lifetimes, which would smooth peaks and dips, are left out.", "A reflectance is a flat surface's at normal incidence, and the colour is that of its mirror reflection in daylight. They and ε are means over polarisations. The film is free-standing and has that mean ε, and the sunlight is AM1.5G. The sphere is far smaller than the wavelength, and a value for a range is a mean over photon energy. The dip is the lowest clear local minimum from 390 to 750 nm, and its place is only rough.", "The lowest plasmon is taken as the first energy at which ε₁ rises through zero with an ε₂ under 2, or under 5 if that zero is sharp. The strongest peak of energy loss can lie far higher. Over 8 eV ε₁ often grazes zero, so the plasmon can be many eV wide, and another zero could have counted. Its energy hasn't been tested against measurement."], "values": {"unscreened_plasma_energy_of_free_electrons_eV": 3.88, "least_unscreened_plasma_energy_over_polarisations_eV": 3.38, "polarisation_of_plasmon_and_onset": "along c", "lowest_plasmon_eV": 13.93, "interband_onset_eV": null, "reflectance_percent": {"450 nm": 49, "550 nm": 56, "633 nm": 59, "650 nm": 60}, "permittivity_at_633_nm": {"ε1": -6.1, "ε2": 17}, "dip_in_reflectance": {"wavelength_nm": 420, "reflectance_percent": 44}, "interband_ε2": {"0.5 eV": 112, "0.75 eV": 78, "1 eV": 42, "1.25 eV": 33, "1.5 eV": 20, "2 eV": 16, "3 eV": 12, "5 eV": 6.8}, "plasmonic_quality_−ε1/ε2_at_633_nm": 0.36, "colour_CIELAB": {"L*": 80, "a*": 0, "b*": 6, "C*": 6}, "sunlight_absorbed_by_an_opaque_piece_percent": 36, "daylight_through_a_10_nm_film_percent": 28, "width_of_hyperbolic_range_eV": 0.0, "absorption_of_a_small_sphere_in_water_um2_per_um3": {"400 to 700 nm": 20, "700 to 1350 nm": 4.8}, "mean_interband_ε2_from_800_to_2500_nm": 53}, "structure": {"cell": {"a": 7.551, "c": 3.707}, "sites": [["Y", "3f", 0.4207, 0, 0], ["Ir", "2d", "1/3", "2/3", 0.5], ["In", "3g", 0.7636, 0, 0.5]], "relaxed_in": "r²SCAN", "starting_structure": "a calculated one from the Alexandria database"}, "ground_state": {"method": "r²SCAN", "program": "dft", "energy_above_hull_meV_per_atom": 48, "magnetic_order": "none"}, "notes_on_the_results": {"notes": ["The free electrons' plasma energy is 3.88 eV (3.4 across c and 4.7 along c). The plasmon is given for light polarised along c, where the crystal conducts best. That polarisation's ε₁ first rises through zero at 2.89 eV, but with an ε₂ of 8.5 that is too damped to count as a plasmon. The lowest zero that is sharp, or has little loss, is the plasmon at 13.93 eV.", "For light polarised along c, the ε₂ of the transitions between bands is already over 1 at 0.3 eV, the lowest energy that is looked at, so no onset is given. A clear window, in which it stays under 1 just above the plasmon, is looked for only where the plasmon lies under 5 eV.", "The absorption of a small sphere of it in water has no strong, clear peak between 0.5 and 5 eV, but rises to 77 μm² per μm³ by 5 eV. The sphere's plasmon needs ε₁ near −3.5 and a small ε₂.", "From 3.44 eV to 3.68 eV, ε₁ is negative for one polarisation and positive for another, and that is the widest of several such stretches. But to count as hyperbolic it has to be larger in size than ε₂ in both, and no such range is 0.05 eV wide. Within that stretch it comes nearest at 3.57 eV, where ε is −1.9 + 13i across c and 1.4 + 9.9i along c."]}, "run_times": {"this_property": ["r²SCAN single point with independent-particle optics (8 atoms, 432 k-points, 133 bands, k·p interpolation between the k-points): 94 s on 4 vCPUs (AMD EPYC)."]}}